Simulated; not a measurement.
{"formula": "Co3W(PO4)6", "space_group": "P1", "property": "relaxed structure and formation energy", "method": {"name": "r²SCAN+U (U = 2.3 eV on Co and 3 eV on W)", "program": "dft", "known_error": "On oxides and halides with a U in our tests, it missed measured formation enthalpies by 0.03 eV per atom and volumes by 1% on average. Its competing phases and elements may have used any of our builds. Put on one zero, their energies agreed within 0.13 meV per atom in nine of ten, but about one magnetic run in fifty ended in another state."}, "notes": ["A learned potential took the relaxation's first steps, and DFT finished it. No distortion of lower symmetry was looked for, except any that an order of spins or orbitals brings, so the crystal may be unstable against one.", "The values with spin–orbit coupling rest on a further run, with no atom moved and the spins started along c. All the others leave it out.", "The hull is built from a list of measured and predicted phases of these elements, in the same method. Most of those were relaxed by a learned potential and then loosely by DFT, which in a few left the potential's cell as it was.", "The energies of the metals with a U, and of O₂, F₂ and Cl₂, each have a shift that is fitted to measured formation enthalpies.", "A label such as Co1 counts that element's sites, in the structure's order.", "The formation energy is relative to Co's fitted energy, W's fitted energy, black P (measured enthalpies usually start from red P or else from white P, which lies higher) and O₂'s fitted energy.", "The formation energy isn't corrected for spin–orbit coupling.", "r²SCAN+U can choose the wrong magnetic order, or give one to a crystal that really has none.", "With a U, an order of the d orbitals can distort a crystal far more than it really does."], "caution": "Some of these results are doubtful; see the notes after them.", "structure": {"cell": {"a": 8.41, "b": 8.426, "c": 8.687, "alpha": 89.92, "beta": 61.41, "gamma": 60.18}, "sites": [["Co", "1a", 0, 0, 0], ["Co", "1a", 0.0081, 0.4937, 0.4906], ["Co", "1a", 0.4323, 0.783, 0.3496], ["W", "1a", 0.4399, 0.279, 0.8412], ["P", "1a", 0.2108, 0.6778, 0.1789], ["P", "1a", 0.223, 0.6071, 0.664], ["P", "1a", 0.4996, 0.1069, 0.178], ["P", "1a", 0.5046, 0.8837, 0.6681], ["P", "1a", 0.9293, 0.3933, 0.1785], ["P", "1a", 0.9432, 0.1723, 0.6701], ["O", "1a", 0.0452, 0.6508, 0.3347], ["O", "1a", 0.0485, 0.6237, 0.6421], ["O", "1a", 0.0852, 0.871, 0.155], ["O", "1a", 0.107, 0.7612, 0.8398], ["O", "1a", 0.11, 0.9868, 0.5137], ["O", "1a", 0.1568, 0.3279, 0.9992], ["O", "1a", 0.2931, 0.9477, 0.8465], ["O", "1a", 0.333, 0.294, 0.336], ["O", "1a", 0.336, 0.5152, 0.9971], ["O", "1a", 0.3467, 0.4089, 0.6948], ["O", "1a", 0.3838, 0.6599, 0.2068], ["O", "1a", 0.4036, 0.6107, 0.5021], ["O", "1a", 0.4543, 0.954, 0.1961], ["O", "1a", 0.4828, 0.8931, 0.5029], ["O", "1a", 0.5236, 0.1493, 0.9956], ["O", "1a", 0.5459, 0.0446, 0.6912], ["O", "1a", 0.6899, 0.6925, 0.6437], ["O", "1a", 0.7151, 0.2437, 0.6979], ["O", "1a", 0.7156, 0.0341, 0.1612], ["O", "1a", 0.7611, 0.5918, 0.1936], ["O", "1a", 0.8746, 0.2505, 0.1598], ["O", "1a", 0.9146, 0.1442, 0.8531], ["O", "1a", 0.9575, 0.376, 0.339], ["O", "1a", 0.9787, 0.3333, 0.6403]], "relaxed_in": "r²SCAN+U (U = 2.3 eV on Co and 3 eV on W)", "before_relaxation": {"source": "a calculated one from the Materials Project", "space_group": "R3", "cell": {"a": 8.714, "c": 22.04}, "sites": [["Co", "3a", 0, 0, 0], ["Co", "3a", 0, 0, 0.2164], ["Co", "3a", 0, 0, 0.4993], ["W", "3a", 0, 0, 0.7166], ["P", "9b", 0, 0.2859, 0.6065], ["P", "9b", 0.004, 0.7198, 0.1087], ["O", "9b", 0.0249, 0.8281, 0.0519], ["O", "9b", 0.0261, 0.8324, 0.7657], ["O", "9b", 0.0276, 0.2001, 0.5508], ["O", "9b", 0.0326, 0.1979, 0.2694], ["O", "9b", 0.1613, 0.4714, 0.6152], ["O", "9b", 0.1629, 0.6935, 0.1161], ["O", "9b", 0.1649, 0.4756, 0.3314], ["O", "9b", 0.1652, 0.7011, 0.8318]]}}, "values": {"formation_energy_eV_per_atom": -1.917, "energy_above_hull_meV_per_atom": 117, "band_gap_eV": 0.0, "states_at_fermi_level_per_eV_per_atom": 0.18, "unenhanced_sommerfeld_coefficient_mJ_per_K2_per_mol_of_atoms": 0.42, "density_g_per_cm3": 3.47, "volume_Å3_per_atom": 13.11, "magnetic_order": "ferrimagnetic", "kind_of_order_is_decided_in_this_method": false, "net_moment_μB_per_formula_unit": 7.0, "band_gap_with_spin_orbit_eV": 0.0, "states_at_fermi_level_with_spin_orbit_per_eV_per_atom": 0.18, "dimensions_of_bonding": 3, "is_polar": true, "nearest_neighbours_Å": {"P–O": 1.5, "W–O": 1.88, "Co–O": 1.9}, "neighbours": {"Co1 and Co2": "6 O at 1.90 to 2.01 Å [CoO₆ octahedron, angles 85 to 94°]", "Co3": "6 O at 1.92 to 2.02 Å [CoO₆ octahedron, angles 86 to 94°]", "W": "6 O (3 at 1.88, 2 at 1.90 and 1 at 1.93 Å) [WO₆ octahedron]", "P1, P2, P3, P4, P5 and P6": "4 O at 1.50 to 1.59 Å", "O1, O2, O3, O4, O5, O7, O8, O11, O12, O13, O14, O17, O19, O20, O21, O22, O23 and O24": "1 P at 1.50 to 1.53 Å and 1 Co at 1.90 to 2.02 Å (P–O–Co 138 to 159°)", "O6, O9, O10, O15, O16 and O18": "1 P at 1.56 to 1.59 Å and 1 W at 1.88 to 1.93 Å (P–O–W 147 to 161°)"}, "lowest_mixture_of_other_formulas": [{"formula": "CoP2O6", "space_group": "C2/c", "share_of_atoms": 0.529, "formation_energy_eV_per_atom": -2.231, "structure_is_from": "the Materials Project"}, {"formula": "W2O3(PO4)2", "space_group": "Pnma", "share_of_atoms": 0.221, "formation_energy_eV_per_atom": -2.304, "structure_is_from": "the Materials Project"}, {"formula": "Co2P2O7", "space_group": "P2_1/c", "share_of_atoms": 0.162, "formation_energy_eV_per_atom": -2.133, "structure_is_from": "the Materials Project"}, {"formula": "O2", "share_of_atoms": 0.088}], "energy_above_that_mixture_meV_per_atom": 117}, "notes_on_the_results": {"notes": ["The states at the Fermi level are averaged over about 0.1 eV. Its bands overlap so little that this average may be what gives it most of them, so they and the Sommerfeld coefficient are only rough.", "The crystal's relaxation began in space group R3 with 34 atoms in the primitive cell, and didn't keep that symmetry.", "Through its 6 O, each Co shares corners with 6 P. Through its 6 O, W shares corners with 6 P. Through its 4 O, each P shares corners with 3 Co and 1 W.", "Without a learned potential's first steps, DFT ends in a similar structure, which isn't clearly lower.", "No other structure of this formula was found to lie lower.", "Occupations of the d shells' natural orbitals, out of 1 for each spin, with U = 2.3 eV on Co and 3 eV on W: Co1, majority 1.00 × 3, 0.99 × 2 and minority 0.91, 0.30, 0.21, 0.19, 0.18; Co3, majority 1.00 × 3, 0.99 × 2 and minority 0.98, 0.31, 0.19, 0.16, 0.14; Co2, majority 1.00 × 2, 0.99, 0.97, 0.95 and minority 1.00, 0.34, 0.21, 0.17, 0.14; W, 0.37 × 2, 0.33 × 3 in both spins.", "The electrons with a U may settle in several states, and this is the lowest that a search found in this cell. The orbitals with a U have less symmetry than the starting structure, and the atoms were free to follow.", "Any gap is under 0.05 eV, as the valence and conduction bands touch or nearly do. They are at most 0.04 eV apart.", "With spin–orbit coupling any gap is at most 0.04 eV.", "The crystal comes out as a metal with its U, which suits insulators: a U favours moments, and an order of charges or orbitals that would open a gap can be missed."]}, "run_times": {"relaxation_and_ground_state": ["The learned potential PET-OMat, first guess at the structure, which DFT may not use (34 atoms): 17 s on 4 vCPUs (AMD EPYC).", "r²SCAN+U single point, 2 runs (34 atoms, 25 k-points, spin-polarised): 38 s to 2.6 min each on 16 vCPUs (AMD EPYC).", "r²SCAN+U search for the lowest filling of the orbitals, 6 runs (34 atoms, spin-polarised, light settings): from 2.5 min (8 k-points) to 22 min (9 k-points) on 4 vCPUs (AMD EPYC), summing to 69 min.", "r²SCAN+U single point, 106 runs: from 16 s (34 atoms, 48 k-points, light settings) to 4.5 min (136 atoms, 16 k-points, spin-polarised, light settings) on 16 vCPUs, summing to 2.6 h.", "r²SCAN+U relaxation, 23 runs: from 90 s (34 atoms, 48 k-points, 11 steps) to 15 min (68 atoms, 60 k-points, spin-polarised, 13 steps) on 16 vCPUs (AMD EPYC), summing to 1.9 h.", "r²SCAN+U single point with band energies, 3 runs (34 atoms, 6×6×6 k-mesh, spin-polarised): from 2.8 min (bands at 45 k-points) to 4.6 min (bands at 262 k-points) on 16 vCPUs (AMD EPYC), summing to 10 min.", "r²SCAN+U single point with density of states (34 atoms, 60 k-points, 480-point k-mesh for the density of states, spin-polarised): 6.0 min on 16 vCPUs (AMD EPYC).", "r²SCAN+U+SOC single point with density of states (34 atoms, 60 k-points, 480-point k-mesh for the density of states): 80 min on 16 vCPUs (AMD EPYC).", "r²SCAN+U+SOC single point with band energies (34 atoms, 60 k-points, bands at 21 k-points): 3.9 min on 16 vCPUs (AMD EPYC).", "Together these used 105 vCPU-hours."]}}